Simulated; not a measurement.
{"title": "HF breaking the Si–Ge back bond of (*Ge)₂(*GeF)SiF, on Si₀.₅Ge₀.₅(100)-(2×1), with one F on each dimer atom, at site 4", "sort": "cleavage of a back bond", "process": "chemical etching, by neutral molecules or atoms in a vacuum, with no ions, light or solvent", "equation": "(*Ge)₂(*GeF)SiF + HF(g) → (*Ge)(*GeF)SiF₂ + *GeH", "notation": "A star marks an atom that is bound to the rest of the solid, a dot a dangling bond, and (g) one molecule or atom in the gas.", "surface": "Si₀.₅Ge₀.₅(100)-(2×1), with one F on each dimer atom. It was made from the H-ended face, with F in place of each H.", "molecules": ["HF, hydrogen fluoride"], "series": [{"series": "A molecule breaks one of a surface atom's bonds (the proton's relay: none; the surface: Si₀.₅Ge₀.₅(100)-(2×1), with one F on each dimer atom; the site: 4; the bond: to *Ge (a back bond); the atom's end groups: F; the atom's bonds to the solid: 3)", "what_changes": "the etchant", "here": "HF"}, {"series": "A molecule breaks one of a surface atom's bonds (the etchant: HF; the proton's relay: none; the surface: Si₀.₅Ge₀.₅(100)-(2×1), with one F on each dimer atom; the site: 4; the atom's end groups: F; the atom's bonds to the solid: 3; the kind of bond: one to the solid)", "what_changes": "the bond", "here": "to *Ge (a back bond)"}, {"series": "A molecule breaks one of a surface atom's bonds (the etchant: HF; the proton's relay: none; the atom's end groups: F; the atom's bonds to the solid: 3; the kind of bond: one to the solid)", "what_changes": "the surface and its site, and where an atom has unlike bonds the one that breaks", "here": "Si₀.₅Ge₀.₅(100)-(2×1), with one F on each dimer atom; site 4; (*Ge)₂(*GeF)SiF; bond to *Ge (a back bond)"}, {"series": "A molecule breaks one of a surface atom's bonds (the etchant: HF; the proton's relay: none; the surface: Si₀.₅Ge₀.₅(100)-(2×1), with one F on each dimer atom; the site: 4; the atom's end groups at first: F; the kind of bond: one to the solid; the earlier steps' gas: F₂)", "what_changes": "the number of earlier steps on that atom, and where an atom has unlike bonds the one that breaks", "here": "0, (*Ge)₂(*GeF)SiF, bond to *Ge (a back bond)"}, {"series": "A molecule breaks one of a surface atom's bonds (the etchant: HX; the proton's relay: none; the surface: Si₀.₅Ge₀.₅(100)-(2×1), with one X on each dimer atom; the site: atom 53, (*Ge)₂(*GeX)SiX; the bond: to *Ge (a back bond); the atom's end groups: X; the atom's bonds to the solid: 3)", "what_changes": "the halogen X", "here": "F"}], "method": {"slab": "The slab was cut from the bulk crystal, with 7 atomic layers and an H-capped back. The lowest 2 layers and their H are held. For this record DFT relaxed all but the 32 held atoms of the slab's 80 (Ge₂₈Si₂₈H₁₆F₈), in a periodic cell of 11.07 by 11.07 Å at 90° (1.22 nm²) that is 25 Å high. The cell's sides and the held atoms' places were set beforehand, with our DFT code, another plane-wave PAW code.", "dft": "Plane-wave PAW DFT in VASP 6.6.1, with a cutoff of 500 eV, a 2×2 mesh of k-points shifted from Γ by 0.5 and 0.5 of a step, Gaussian smearing of 0.01 eV and a dipole correction. Each gas is one molecule in a box, at the same cutoff. The PAW datasets are VASP's F_GW_new, Ge_GW, Ge_d, H_GW and Si, whose projectors are applied in real space on slabs. Of an element's two, the one with the d shell as valence is for its atoms in the bonds that the search named, those that leave, those bound to N, O or F before the step, and a gas's. Structures were converged on r²SCAN+rVV10's own forces, to 0.03 eV/Å unless a doubt says otherwise, by our optimiser, in which a learned potential only chooses the next point. Each energy is then a single point from a fresh start, with its total moment held at a whole number. Where a closed shell on a slab had orbitals that polarise easily, or a narrow gap, a start with opposed moments was tried too, and a triplet if that won, if the gap was narrow or, in r²SCAN+rVV10, if one atom had filled and empty levels close together. A molecule with a small gap was tried at other total moments. Other methods began from r²SCAN+rVV10's moments, and on a slab kept an open shell's total. The lowest state is given, and that search can miss a lower one. The values in HSE06-D3(BJ), rev-vdW-DF2 and RPBE are such single points on r²SCAN+rVV10's structures, and not those methods' own minima or saddles. RPBE has no dispersion term, so can put a state that dispersion binds, as it does a large adsorbed molecule, far too high. Short launches in RPBE start each run, seed its spins, and print the charges of r²SCAN+rVV10's orbitals, which they then hold still. Their energies and forces, of which VASP can warn, aren't used. HSE06's exact exchange is on VASP's coarser grid (PRECFOCK = Fast), which by an estimate puts about 1% of such cases off by 0.02 to 0.05 eV, or over 10% of a small value.", "search": "Paths were searched with the potential PET-MAD (PET-MAD-S 1.6, learned from r²SCAN without spin), with D3(BJ) added. From 2 choices of reacting atoms it relaxed 96 poses with the bonds half made, tried to climb from 2 of them to saddles, and drove the bonds from 10 other starts, and found 9 paths, repeats included. 3 of the lowest paths were then tried in DFT. The record gives one that runs downhill from the gas if there is one, and otherwise the lowest, preferring those without side reactions. Each saddle has a negative curvature in DFT, and was followed down on both sides. A lower path, or another reaction altogether, may exist. Any barrier between the gas and the path's start wasn't searched for in DFT. Beside those counts, a second search from 22 new starts, with another learned potential, offered DFT two further paths. The path that is given came from it. The lowest product was also sought by a second search, from new starts.", "clusters": "A value “on a cluster” is the slab's in HSE06-D3(BJ), plus the named method's less HSE06-D3(BJ)'s on H16F2Ge4Si5, which is cut from each structure around the reacting atoms, with H on its 15 cut bonds. A gas is its own cluster. Those runs are PySCF's, all-electron and scalar-relativistic (X2C), with density fitting and no counterpoise correction. The functionals are in x2c-TZVPPall with added diffuse functions, and the VV10 and rVV10 terms are evaluated on densities that were converged without them. Whatever the cluster leaves out, such as most of a molecule's binding by dispersion, stays the hybrid's. As a test of the cut, the change from r²SCAN+rVV10 to HSE06-D3(BJ) in the barrier differs by 0.01 eV between cluster and slab, or 0% of that value. In six steps of deposition, ωB97M-V's values on a cluster lay a mean 0.07 eV (6%) from its values on the whole slab in our DFT code, mostly binding more, and 0.19 eV (25%) for one adsorption.", "zero_point_terms": "They are harmonic, from the vibrations of 10 atoms at and around the reacting bonds, with all the others held. DFT's are from central differences of 0.03 Å, which soften the turning of an X–H, so that a free H₂'s or HF's reads up to about 200i cm⁻¹. "}, "known_errors": ["Where 17 saddles from the same search were set against experiments, mostly for small molecules on silicon and metals, r²SCAN+rVV10's energy from the gas was off by 0.38 eV on average (70% of their mean size), and too low in 16. Against seven measured activation energies of eliminations from silanes, halodisilanes and germanes in the gas, r²SCAN+rVV10 with zero-point terms was off by 0.18 eV on average (8%), and missed our mark on the changes between like reactions (0.28 eV off, or about 100% of their mean size). On those molecules ωB97M-V (7%) and CCSD(T) (5%) met our marks. The highest step of one atom's removal didn't predict the measured activation energies of eight whole etches of Si and SiO₂, and missed our mark. Three of those, all by halogens or their atoms, had a stage for which no path to a stable product was found, and the other five were off by 0.8 eV on average (about 80%). These checks, and any counts of repeated searches, are from calculations in our DFT code, another code. The quickest 26 of 28 steps that were searched afresh in both codes had the same sort of outcome, though in one a search found only a part of the path. Their r²SCAN+rVV10 barriers and other energies differed by a mean 0.018 eV (under 2%), and by at most 0.05 eV but for two reaction energies (0.13 and 0.28 eV), whose searches probably found different products. The other 2 weren't compared.", "In a random 44 steps with a whole barrier, a harder search from another seed moved that by a mean 0.04 eV (3%), and lowered no highest saddle by over 0.05 eV, but in two it found only a barrier 0.3 or 0.5 eV (5 or 48%) higher. Of eight with a partial or stray path, it lowered one by 1.05 eV (75% of those barriers' mean). Of 11 with no barrier, it gave a saddle in one. ", "Energies are electronic ones, extrapolated to no smearing, with no zero-point, thermal or entropy terms and no spin–orbit coupling. They hold for this slab and coverage, and the slab's size wasn't varied for this case."], "doubts": ["The alloy is one random arrangement, with each layer half Ge and every dimer Si–Ge, whereas Ge gathers at a real face."], "reacting_bonds": {"mechanism_searched": "The reacting Si atom gains F, and the Ge atom from which it parts gains H.", "site_and_mechanism": "directly", "bonds_to_form": ["Si53–F81", "Ge45–H82"], "bonds_to_break": ["F81–H82", "Si53–Ge45"]}, "outcome": "One saddle was found on the path.", "values": [{"quantity": "barrier", "definition": "The energy of the saddle less that of the adsorbed complex. The path itself starts 0.11 eV above the latter, and no barrier between those two was calculated.", "eV": {"r²SCAN+rVV10": 1.54, "HSE06-D3(BJ)": 1.66, "rev-vdW-DF2": 1.48, "RPBE": 1.51, "ωB97M-V on a cluster": 1.7}, "agreement": "The slab's 3 methods with dispersion span 0.18 eV, or 12% of r²SCAN+rVV10's value.", "zero_point_term_to_add_eV": {"r²SCAN+rVV10": -0.1}}, {"quantity": "saddle's energy from the gas", "definition": "The energy of the saddle less that of the reactants apart. It's negative where the saddle lies below the gas's level.", "eV": {"r²SCAN+rVV10": 0.95, "HSE06-D3(BJ)": 1.18, "rev-vdW-DF2": 0.97, "RPBE": 1.39, "ωB97M-V on a cluster": 1.18}, "agreement": "The slab's 3 methods with dispersion agree on the sign, and span 0.23 eV, or 24% of r²SCAN+rVV10's value. RPBE, without dispersion, has the same sign as r²SCAN+rVV10.", "zero_point_term_to_add_eV": {"r²SCAN+rVV10": -0.02}}, {"quantity": "reverse barrier", "definition": "The energy of the saddle less that of the path's end.", "eV": {"r²SCAN+rVV10": 1.74, "HSE06-D3(BJ)": 1.73, "rev-vdW-DF2": 1.62, "RPBE": 1.68, "ωB97M-V on a cluster": 1.91}, "agreement": "The slab's 3 methods with dispersion span 0.12 eV, or 7% of r²SCAN+rVV10's value.", "zero_point_term_to_add_eV": {"r²SCAN+rVV10": -0.04}}, {"quantity": "adsorption energy", "definition": "The energy of the adsorbed complex less that of the reactants apart. It's negative where the gas binds, before it reacts. Only places near the reacting sites were searched.", "eV": {"r²SCAN+rVV10": -0.59, "HSE06-D3(BJ)": -0.48, "rev-vdW-DF2": -0.51, "RPBE": -0.12, "ωB97M-V on a cluster": -0.52}, "agreement": "The slab's 3 methods with dispersion agree on the sign, and span 0.11 eV, or 19% of r²SCAN+rVV10's value. RPBE, without dispersion, has the same sign as r²SCAN+rVV10.", "zero_point_term_to_add_eV": {"r²SCAN+rVV10": 0.07}}, {"quantity": "reaction energy", "definition": "The energy of the path's end less that of the reactants apart. It's negative where the step releases energy. The product is the minimum in which this path ends, and may not be the lowest.", "eV": {"r²SCAN+rVV10": -0.8, "HSE06-D3(BJ)": -0.55, "rev-vdW-DF2": -0.65, "RPBE": -0.29, "ωB97M-V on a cluster": -0.73}, "agreement": "The slab's 3 methods with dispersion agree on the sign, and span 0.25 eV, or 31% of r²SCAN+rVV10's value. RPBE, without dispersion, has the same sign as r²SCAN+rVV10.", "zero_point_term_to_add_eV": {"r²SCAN+rVV10": 0.01}}], "rate_constants": {"about": "log₁₀ of rates in s⁻¹ over one saddle at one site, by harmonic transition-state theory. Each takes its method's energies, and r²SCAN+rVV10's quantum vibrations of the atoms that the zero-point terms cover, with those under 50 cm⁻¹ raised to that. The spread is that of the methods with dispersion. It isn't the whole error, since tunnelling, other paths, anharmonic motion and the other atoms' entropy are left out. None is given where a barrier is too low for the theory, or from a molecule that the method binds by under 3kT. They haven't been checked against measurements, and aren't rates of growth or etching.", "tables": [{"of": "From the gas over the saddle. It's for a free site and an ideal gas at 1 Torr, and holds while adsorbed molecules mostly desorb again. None is given where they would mostly fill the site.", "rates": [{"celsius": 25, "log10_per_second": {"r²SCAN+rVV10": -12.5, "HSE06-D3(BJ)": -16.5, "rev-vdW-DF2": -12.9, "RPBE": -20.0, "ωB97M-V on a cluster": -16.5}, "spread_in_decades": 4.0}, {"celsius": 250, "log10_per_second": {"r²SCAN+rVV10": -6.0, "HSE06-D3(BJ)": -8.2, "rev-vdW-DF2": -6.2, "RPBE": -10.2, "ωB97M-V on a cluster": -8.2}, "spread_in_decades": 2.2}, {"celsius": 600, "log10_per_second": {"r²SCAN+rVV10": -2.4, "HSE06-D3(BJ)": -3.7, "rev-vdW-DF2": -2.5, "RPBE": -4.9, "ωB97M-V on a cluster": -3.7}, "spread_in_decades": 1.3}]}, {"of": "From the adsorbed complex over the saddle. The molecule can desorb instead, so this doesn't rank gases by how readily they react.", "rates": [{"celsius": 25, "log10_per_second": {"r²SCAN+rVV10": -11.9, "HSE06-D3(BJ)": -14.0, "rev-vdW-DF2": -10.9, "RPBE": null, "ωB97M-V on a cluster": -14.6}, "spread_in_decades": 3.7}, {"celsius": 250, "log10_per_second": {"r²SCAN+rVV10": -1.4, "HSE06-D3(BJ)": -2.6, "rev-vdW-DF2": -0.8, "RPBE": null, "ωB97M-V on a cluster": -2.9}, "spread_in_decades": 2.1}, {"celsius": 600, "log10_per_second": {"r²SCAN+rVV10": 4.2, "HSE06-D3(BJ)": 3.5, "rev-vdW-DF2": 4.5, "RPBE": null, "ωB97M-V on a cluster": 3.3}, "spread_in_decades": 1.2}]}, {"of": "Backwards from the path's end over the saddle.", "rates": [{"celsius": 25, "log10_per_second": {"r²SCAN+rVV10": -16.2, "HSE06-D3(BJ)": -16.0, "rev-vdW-DF2": -14.2, "RPBE": -15.1, "ωB97M-V on a cluster": -19.0}, "spread_in_decades": 4.8}, {"celsius": 250, "log10_per_second": {"r²SCAN+rVV10": -3.7, "HSE06-D3(BJ)": -3.6, "rev-vdW-DF2": -2.5, "RPBE": -3.0, "ωB97M-V on a cluster": -5.3}, "spread_in_decades": 2.8}, {"celsius": 600, "log10_per_second": {"r²SCAN+rVV10": 3.0, "HSE06-D3(BJ)": 3.1, "rev-vdW-DF2": 3.7, "RPBE": 3.4, "ωB97M-V on a cluster": 2.0}, "spread_in_decades": 1.7}]}]}, "notes": ["A separate search over sites and conformers found no product of this equation alone that lies more than 0.05 eV below this path's."], "states": {"about": "All of these are r²SCAN+rVV10's, unless a key names another method. An atom's number is its place in the cell, and a bonded neighbour is any atom within about 1.3 times the sum of the covalent radii, which at a saddle can be a mere contact. Energies count from the surface before the step, with any arriving gas far away. An imaginary wavenumber is from DFT's curvature along a direction that the optimiser's model gave, so its size is roughly a lower limit. Stiff vibrations are the harmonic ones above 1300 cm⁻¹, of the atoms around the reacting bonds alone. A slab's gap and edges are those of the whole thin slab at its k-points, surface states and underside included, so they aren't the material's own. Those points omit Γ, so they can overstate even the slab's gap, and serve only to compare states. Where a molecule has no bound empty level, its LUMO is a state of its box. The dipole is the whole cell's, and is positive where its positive end is on top. Bader's charges are left out where their basins were doubtful, and on a slab with covalent bonds between like atoms, where their signs can mislead. Hirshfeld's are on another scale, and are usually several times smaller. ", "in_order": [{"state": "the surface before the step", "is": "a minimum", "lengths_Å": {"Si53–Ge45": 2.38}, "bonded_neighbours_Å": {"Ge45": "Si53 2.38, Si37 2.41, Si40 2.43, Ge52 2.45", "Si53": "F77 1.59, Ge46 2.38, Ge45 2.38, Ge50 2.46"}, "hirshfeld_charges_e": {"Ge45": -0.02, "Si53": 0.22}, "gap_eV": {"r²SCAN+rVV10": 1.41, "HSE06-D3(BJ)": 1.83}, "band_edges_from_the_vacuum_eV": {"r²SCAN+rVV10": {"highest_filled": -7.05, "lowest_empty": -5.64}, "HSE06-D3(BJ)": {"highest_filled": -7.37, "lowest_empty": -5.54}}, "dipole_e_Å": -1.4}, {"state": "the arriving gas", "is": "a molecule of HF", "lengths_Å": {"F81–H82": 0.92}, "stiff_vibrations_per_cm": [4055], "bonded_neighbours_Å": {"F81": "H82 0.92", "H82": "F81 0.92"}, "hirshfeld_charges_e": {"F81": -0.22, "H82": 0.22}, "homo_lumo_gap_eV": {"r²SCAN+rVV10": 9.72, "HSE06-D3(BJ)": 10.73}}, {"state": "the adsorbed complex", "is": "a minimum off the path, the lowest that was found with the gas whole, which may lie at another site", "energy_eV": -0.59, "lengths_Å": {"F81–H82": 0.95, "H82–F80": 1.66, "F81–Ge45": 3.03}, "stiff_vibrations_per_cm": [3531], "bonded_neighbours_Å": {"Ge45": "Si53 2.38, Si37 2.42, Si40 2.43, Ge52 2.44", "F80": "Ge56 1.80", "F81": "H82 0.95", "H82": "F81 0.95"}, "hirshfeld_charges_e": {"Ge45": -0.01, "F80": -0.19, "F81": -0.18, "H82": 0.15}, "gap_eV": {"r²SCAN+rVV10": 1.4, "HSE06-D3(BJ)": 1.82}, "dipole_e_Å": -1.29}, {"state": "the path's start", "is": "a minimum", "energy_eV": -0.48, "lengths_Å": {"Si53–F81": 2.96, "Ge45–H82": 3.69, "F81–H82": 0.94, "Si53–Ge45": 2.4}}, {"state": "the saddle", "is": "a saddle", "energy_eV": 0.95, "lengths_Å": {"Si53–F81": 1.84, "Ge45–H82": 2.01, "F81–H82": 1.05, "Si53–Ge45": 2.88}, "angles_deg": {"H82–F81–Si53": 91, "Ge45–Si53–F81": 74, "F81–H82–Ge45": 147, "Si53–Ge45–H82": 48}, "imaginary_wavenumber_per_cm": 410, "stiff_vibrations_per_cm": [2008], "bonded_neighbours_Å": {"Ge45": "Si37 2.41, Si40 2.43, Si53 2.88, Ge52 2.45", "Si53": "F77 1.61, F81 1.84, Ge46 2.38, Ge50 2.44, Ge45 2.88", "F81": "H82 1.05, Si53 1.84", "H82": "F81 1.05"}, "hirshfeld_charges_e": {"Ge45": -0.07, "Si53": 0.28, "F81": -0.03, "H82": 0.11}, "gap_eV": {"r²SCAN+rVV10": 1.29, "HSE06-D3(BJ)": 1.69}, "dipole_e_Å": -1.29}, {"state": "the path's end", "is": "a minimum", "energy_eV": -0.8, "lengths_Å": {"Si53–F81": 1.58, "Ge45–H82": 1.54, "F81–H82": 2.34, "Si53–Ge45": 3.64}, "stiff_vibrations_per_cm": [2058], "bonded_neighbours_Å": {"Ge45": "H82 1.54, Si40 2.39, Si37 2.39, Ge52 2.44", "Si53": "F81 1.58, F77 1.60, Ge50 2.44, Ge46 2.44", "F81": "Si53 1.58", "H82": "Ge45 1.54"}, "hirshfeld_charges_e": {"Ge45": 0.04, "Si53": 0.37, "F81": -0.16, "H82": -0.07}, "gap_eV": {"r²SCAN+rVV10": 1.5, "HSE06-D3(BJ)": 1.92}, "dipole_e_Å": -1.39}]}, "structures": {"about": "Positions in Å of the reacting groups and the atoms that hold them, with the vacuum along +z. The minima and saddles are r²SCAN+rVV10's. The slab is periodic in its plane, so two bonded atoms may be printed a cell apart.", "the path's start": "Si37 8.28 5.55 12.40; Si40 11.10 2.78 12.56; Ge45 9.67 4.24 13.88; Ge46 12.36 6.95 13.94; Ge50 8.82 7.79 15.12; Ge52 7.73 3.33 15.08; Si53 10.56 6.03 15.19; F77 11.06 5.59 16.63; F81 8.37 5.50 17.10; H82 8.39 4.58 17.32", "the saddle": "Si37 8.31 5.55 12.42; Si40 11.07 2.78 12.55; Ge45 9.74 4.30 13.90; Ge46 12.39 6.95 13.96; Ge50 8.69 7.85 15.11; Ge52 7.79 3.34 15.04; Si53 10.66 6.48 15.53; F77 11.18 7.32 16.81; F81 10.65 5.00 16.62; H82 10.29 4.40 15.83", "the path's end": "Si37 8.29 5.54 12.36; Si40 11.11 2.70 12.48; Ge45 9.64 4.12 13.73; Ge46 12.36 7.00 14.10; Ge50 8.69 7.93 15.14; Ge52 7.81 3.34 15.14; Si53 10.73 6.82 15.90; F77 11.23 7.93 16.94; F81 10.59 5.49 16.76; H82 10.60 5.07 14.46"}, "run_times": ["search for the step's paths with the learned potential PET-MAD and D3(BJ) (82 atoms): 1,332 s on 16 vCPUs (AMD EPYC).", "starts for a second search with the learned potential PET-MAD and D3(BJ) (82 atoms): 265 s on 8 vCPUs (AMD EPYC).", "searches for saddles and their ends with a learned potential, and not DFT (82 atoms): 88 s on one shared H100.", "single points on a second search's paths with the learned potential PET-MAD and D3(BJ) (82 atoms): 41 s on 4 vCPUs (AMD EPYC).", "search for the lowest product with the learned potential PET-MAD and D3(BJ) (82 atoms): 144 s on 16 vCPUs (AMD EPYC).", "first guesses at the step's saddles with the learned potential PET-MAD and D3(BJ) (82 atoms): 253 s on 16 vCPUs (AMD EPYC).", "relaxations with a learned potential, and not DFT (82 atoms): 32 s on one shared H100.", "checks of the proposed structures with the learned potential PET-MAD and D3(BJ) (82 atoms): 33 s on 8 vCPUs (Intel Xeon).", "single points of a molecule or a capped cluster in HSE06-D3(BJ), ωB97M-V, r²SCAN+rVV10, in a triple-zeta basis, in PySCF, 4 runs (25 to 27 atoms): 269 to 443 s each on 16 vCPUs (AMD EPYC).", "single points of a molecule or a capped cluster in HSE06-D3(BJ), ωB97M-V, r²SCAN+rVV10, in a triple-zeta basis, in PySCF (2 atoms): 10 s on 8 vCPUs (AMD EPYC)."]}